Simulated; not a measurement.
{"formula": "SrPbHg2F8", "space_group": "I-4m2", "property": "electric field gradients and quadrupole couplings", "method": {"name": "r²SCAN", "program": "dft", "known_error": "These runs use's own PAW data, which differ from the ground state's."}, "notes": ["The gradients are for atoms at rest. Vzz is the tensor's principal value of largest size. A coupling is the size of eQVzz/h, for the isotope's tabulated quadrupole moment Q (Stone, IAEA, INDC(NDS)-0833, 2021). A site's number counts its element's sites in the structure's order.", "Spin–orbit coupling is left out, which can move the gradients at and beside Pb and Hg. In our tests it moved some heavy elements' by next to nothing, and Bi's in Bi₂Se₃ by over half.", "The remaining notes are on the crystal's structure and ground state.", "Without spin–orbit coupling, the gap in r²SCAN of a halide of Tl or Pb is typically about 10% too narrow."], "structure": {"cell": {"a": 5.707, "c": 11.354}, "sites": [["Sr", "2a", 0, 0, 0], ["Pb", "2c", 0, 0.5, 0.25], ["Hg", "2b", 0, 0, 0.5], ["Hg", "2d", 0, 0.5, 0.75], ["F", "16j", 0.2387, 0.252, 0.624]], "relaxed_in": "r²SCAN", "starting_structure": "a calculated one from the Alexandria database"}, "values": {"sites": {"Sr": {"Vzz_1e21_V_per_m2": 1.04, "asymmetry": 0.0, "isotope": "87Sr", "quadrupole_coupling_size_MHz": 7.65, "highest_NQR_line_MHz": 1.27}, "Pb": {"Vzz_1e21_V_per_m2": 0.92, "asymmetry": 0.0}, "Hg1": {"Vzz_1e21_V_per_m2": -0.88, "asymmetry": 0.0, "Vzz_axis": "along c", "isotope": "201Hg", "quadrupole_coupling_size_MHz": 8.27, "highest_NQR_line_MHz": 4.14}, "Hg2": {"Vzz_1e21_V_per_m2": -0.64, "asymmetry": 0.0, "Vzz_axis": "along c", "isotope": "201Hg", "quadrupole_coupling_size_MHz": 5.97, "highest_NQR_line_MHz": 2.98}, "F": {"Vzz_1e21_V_per_m2": -3.69, "asymmetry": 0.78}}}, "ground_state": {"method": "r²SCAN", "program": "dft", "energy_above_hull_meV_per_atom": 5, "magnetic_order": "none"}, "notes_on_the_results": {"notes": ["We haven't compared a gradient at Pb, Hg1 and Hg2 with measurement, so the known error doesn't cover it."]}, "run_times": {"this_property": ["r²SCAN single point with electric field gradients (12 atoms, 200 k-points): 29 s on 4 vCPUs (Intel Xeon)."]}}